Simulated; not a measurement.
{"formula": "LiAgIn2S4", "space_group": "I-42m", "property": "refractive index and optical absorption", "method": {"name": "r²SCAN by independent particles, moved to HSE06's gap, without excitons, local fields, phonons or spin–orbit coupling", "program": "dft", "known_error": "In our tests on 54 crystals with direct gaps over 1.2 eV, it missed the refractive index measured below the gap by 3% on average, while Abbe numbers were about a quarter too high, and absorption near the edge was often only half the measured."}, "notes": ["The onsets share the error of HSE06's gap. In our tests on 80 compounds of Cu or Ag, HSE06 missed the measured gap by 0.35 eV on average, and was usually too narrow.", "The remaining notes are on the crystal's structure and ground state.", "r²SCAN puts Cu's and Ag's filled d levels too high, so such a compound's gap is typically 0.6 to 1.1 eV too narrow, and can close."], "caution": "The crystal's structure or ground state is in some doubt; see the notes after the results.", "values": {"refractive_index_at_long_wavelengths": 2.29, "electronic_permittivity": 5.26, "refractive_index_at_589_nm": 2.5, "refractive_index_at_589_nm_by_polarisation": {"across c": 2.5, "along c": 2.51}, "birefringence_at_long_wavelengths": 0.036, "birefringence_at_589_nm": 0.006, "abbe_number": null, "onset_of_direct_absorption_at_1_per_μm_eV": 2.18, "onset_above_band_gap_eV": 0.05, "onset_of_direct_absorption_at_10_per_μm_eV": 3.41, "direct_absorption_at_589_nm_per_μm": 0, "efficiency_of_an_ideal_solar_cell_0.5_μm_thick_by_direct_absorption_percent": 18.0}, "structure": {"cell": {"a": 5.647, "c": 11.828}, "sites": [["Li", "2a", 0, 0, 0], ["Ag", "2b", 0, 0, 0.5], ["In", "4d", 0, 0.5, 0.25], ["S", "8i", 0.2401, 0.2401, 0.1255]], "relaxed_in": "r²SCAN", "starting_structure": "a calculated one from the Alexandria database"}, "ground_state": {"method": "r²SCAN", "program": "dft", "energy_above_hull_meV_per_atom": 6, "magnetic_order": "none"}, "notes_on_the_results": {"notes": ["Every transition is moved up by 0.64 eV, which makes the least direct gap 2.13 eV, as in HSE06. That is also its band gap.", "The transition across r²SCAN's least direct gap, at Γ, is allowed: its Kane energy 2|p|²/m is 2.49 eV, as a mean over polarisations (3.7 across c and 0.00 along c). That is summed over the 2 transitions within about 0.03 eV of the lowest.", "Some polarisation reaches 1 per μm at 2.16 eV, and at 2.34 eV all of them do, a spread of 0.19 eV. By axis, it is first reached at 2.16 eV across c and 2.34 eV along c.", "Up to 9 eV, the mean ε₂, smoothed by 0.1 eV, has peaks of 7.4 at 6.2 eV and 8.0 at 7.9 eV.", "The mean index rises by 0.1172 from 656 to 486 nm, for an Abbe number of 12.8, which doesn't count, since the crystal absorbs at or near those wavelengths.", "Sunlight (AM1.5G) offers 11.9 mA/cm² above the band gap of 2.13 eV, of which a film 500 nm thick on a mirror, with no reflection at its front, absorbs 10.7. With only the radiative loss of a perfect absorber with that gap, a film's efficiency would be 18.0%.", "The remaining notes are on the crystal's structure and ground state.", "Another structure of this formula, one from OQMD in space group I-4, lies 5 meV per atom below the crystal."]}, "run_times": {"this_property": ["HSE06 single point with band energies (8 atoms, 75 k-points, bands at 4 k-points): 27 s on 16 vCPUs (Intel Xeon).", "r²SCAN single point with independent-particle optics (8 atoms, 5×5×5 k-mesh, 72 bands, k·p interpolation between the k-points): 61 s on 4 vCPUs (Intel Xeon).", "r²SCAN single point with independent-particle optics (8 atoms, 5×5×5 k-mesh, 1 k-point for the optics, 13 empty bands): 16 s on 4 vCPUs (Intel Xeon).", "Together these used 12 vCPU-minutes."]}}